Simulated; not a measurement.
{"formula": "MnFe", "space_group": "Cm", "property": "electric field gradients and quadrupole couplings", "method": {"name": "r²SCAN", "program": "dft", "known_error": "In our tests on 74 crystals, none a known magnet or with a U, 83 quadrupole couplings lay typically 10% from the measured ones, but small ones can be far off, and in four salts with nearly degenerate d orbitals Fe's Mössbauer splittings were mostly 1.6 to 3 times too large."}, "notes": ["The gradients are for atoms at rest. Vzz is the tensor's principal value of largest size. A coupling is the size of eQVzz/h, for the isotope's tabulated quadrupole moment Q (Stone, IAEA, INDC(NDS)-0833, 2021). A site's number counts its element's sites in the structure's order.", "The gradients are those of the magnetic state, whose order, uneven filling of the orbitals or slight distortion can give a site a gradient or an asymmetry that the structure's symmetry forbids. Where it makes a site's atoms differ, the largest is given. An NQR line leaves out the hyperfine field of that order, which would split it.", "The remaining notes are on the crystal's structure and ground state.", "r²SCAN puts the magnetic metals Cr, Fe and Co too low in energy beside many of their compounds, so one that has been made can seem unstable, most of all where that element is among its competing phases.", "r²SCAN can give a metal moments that are too large, or that the real one lacks, and can choose the wrong order.", "r²SCAN's large moments on Mn made several metals' volumes over 5% too large in our tests."], "caution": "Some of these results are doubtful; see the notes after them.", "values": {"sites": {"Mn1": {"Vzz_1e21_V_per_m2": -0.22, "asymmetry": 0.91, "Vzz_axis": "towards a neighbouring Mn", "isotope": "55Mn", "quadrupole_coupling_size_MHz": 1.77, "highest_NQR_line_MHz": 0.474}, "Mn2": {"Vzz_1e21_V_per_m2": -0.63, "asymmetry": 0.85, "Vzz_axis": "towards a neighbouring Fe", "isotope": "55Mn", "quadrupole_coupling_size_MHz": 5.03, "highest_NQR_line_MHz": 1.36}, "Mn3": {"Vzz_1e21_V_per_m2": -1.01, "asymmetry": 0.08, "Vzz_axis": "at 51° to its shortest bond (to Mn)", "isotope": "55Mn", "quadrupole_coupling_size_MHz": 8.05, "highest_NQR_line_MHz": 2.41}, "Fe1": {"Vzz_1e21_V_per_m2": 0.9, "asymmetry": 0.41}, "Fe2": {"Vzz_1e21_V_per_m2": 2.98, "asymmetry": 0.06}, "Fe3": {"Vzz_1e21_V_per_m2": 2.92, "asymmetry": 0.08}}}, "structure": {"cell": {"a": 9.121, "b": 2.976, "c": 5.923, "beta": 108.93}, "sites": [["Mn", "2a", 0, 0, 0], ["Mn", "2a", -0.0078, 0, 0.503], ["Mn", "2a", 0.3318, 0, 0.1681], ["Fe", "2a", 0.32, 0, 0.6641], ["Fe", "2a", 0.6657, 0, 0.3469], ["Fe", "2a", 0.6673, 0, 0.8258]], "relaxed_in": "r²SCAN", "starting_structure": "a calculated one from the Alexandria database"}, "ground_state": {"method": "r²SCAN", "program": "dft", "energy_above_hull_meV_per_atom": 64, "magnetic_order": "antiferromagnetic"}, "notes_on_the_results": {"notes": ["By Löwdin's projections, Mn1's d orbitals hold 5.71 electrons, and dxy + dx²−y² − (dxz + dyz)/2 − dz² is +0.05, with z along the axis of Vzz; Mn2's d orbitals hold 5.74 electrons, and dxy + dx²−y² − (dxz + dyz)/2 − dz² is +0.05, with z along the axis of Vzz; Mn3's d orbitals hold 5.70 electrons, and dxy + dx²−y² − (dxz + dyz)/2 − dz² is +0.05, with z along the axis of Vzz. These counts move charge from anions to cations, so they compare only between sites with like neighbours, and to about 0.03 electron. A positive imbalance makes Vzz more positive, but uneven p orbitals, which aren't counted, often outweigh it.", "At Fe1, Fe2 and Fe3, a coarser mesh of k-points may change the gradient by up to a quarter, or by 0.04 × 10²¹ V/m² where it is small.", "Where the asymmetry is near 1, Vzz's sign and axis say little.", "The remaining notes are on the crystal's structure and ground state.", "The crystal's relaxation moved far from the starting structure."]}, "run_times": {"this_property": ["r²SCAN single point with electric field gradients, 2 runs (12 atoms, spin-polarised): 59 s (594 k-points) and 1.9 min (1,188 k-points) on 16 vCPUs (AMD EPYC).", "r²SCAN single point (12 atoms, 594 k-points, spin-polarised): 2.0 min on 16 vCPUs (AMD EPYC).", "Together these used 79 vCPU-minutes."]}}